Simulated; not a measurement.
{"what": "Modifying a surface, as before an etch: O replaced by 2 Cl, on bare rutile SnO₂(110)", "coverage": "3 exchanges in the cell, which is 2.3 per nm², or 1/2 for each (1×1) cell of the unreconstructed face", "series": "The coverage changes, through 1, 2, 3, 4, 6 and 9 in the cell.", "method": "Plane-wave PAW DFT in our DFT code, with a smooth cutoff centred on 570 eV, a Γ-centred 2×2 mesh, a dipole correction, and Gaussian smearing of 0.02 eV, extrapolated to zero. Slabs and gases were relaxed in r²SCAN+rVV10. RPBE, rev-vdW-DF2 and HSE06 are single points on the r²SCAN+rVV10 structures and lattice, and of those only rev-vdW-DF2 has dispersion. The cell keeps the untreated lattice, so a modified layer can be strained. Energies have no zero-point, thermal or spin–orbit terms, and none is a barrier. Each slab's energy had a search for lower electronic states, spin-polarised ones included (a lighter one in HSE06). Each gas is the lowest of a few shapes, in each functional's own lowest spin, which needn't be the measured ground state.", "starting_surface": "Sn₄₈O₉₆, over 128.8 Å². The slab was cut from the bulk crystal, with 4 trilayers, of which the lowest 2 are held. Its back is bare and relaxed. Binding on this face changes with the number of layers. On the bare slab, split water is bound about 0.1 eV (6%) more weakly than with five or six.", "search": "Basin hopping with short anneals, on the learned potentials PET-MAD-XS and PET-MAD-S (1.6), which have no spin, tried 9,710 structures, with the added atoms on the surface, in its bonds and beneath it. The lowest structures at a lower coverage (repeated at other sites) and with other added elements were also tried here, first on a learned potential. The surface's own atoms could move, but none was added or lost beyond the exchange, which fixes only the net composition. A structure didn't count if a molecule had come off, if two like added atoms had bonded, if one lay among the held atoms, or if it stood over 6 Å above the starting top. DFT calculated 16 of them and relaxed 7, with PET-MAD-S choosing the optimiser's steps. The lowest in this cell needn't be the real surface's form, nor one that it can reach.", "known_errors": "This surface's values haven't been checked against measurements. On elemental metals, r²SCAN+rVV10 overbound 14 measured adatoms by a mean 12% of their bonds (0.41 eV), and RPBE erred by 5%. Against nine measured enthalpies of reactions among main-group gases, the bare electronic energies were off by a mean 2% (0.16 eV) in r²SCAN+rVV10, 8% in RPBE, 5% in rev-vdW-DF2 and 2% in HSE06. Against four of tungsten's fluorides, which also lack spin–orbit coupling, r²SCAN+rVV10 overbound by a mean 7% (0.9 eV). Removal energies haven't been checked against measurements, and aren't etch rates. They can jump by several eV between coverages, with how well the hole heals. Of about 1,600 whose remaining atoms another calculation also reached, a fifth were over 10% lower with the rest in its lowest known form. RPBE's removal energies can be far below the others'. In one test each on Si, TiN and HfO₂, relaxing the slabs in RPBE at its own volume raised them by 1, 5 and 19% (up to 0.65 eV), which closed under a fifth of that difference. A second search, twice as hard and from another seed, ended over 0.05 eV a cell above or below the first in 3 of 78 plain overlayers, and in 33 of 76 rebuilt layers. Those 33 differed by a median 3% of the mean reaction energy (0.04 eV), and four by over 10%. On the same structures and one k-point, VASP differed from our DFT code by a mean 0.7% in both 173 reaction energies (0.01 eV) and 100 removal energies (0.03 eV).", "lowest_structure_in_r²SCAN+rVV10": "The added atoms lie on the surface, and break none of its back bonds.", "reaction_energies_eV (negative is downhill)": [{"reaction": "O(surface) + 2 HCl(g) → 2 Cl(surface) + H₂O(g)", "mean_from_the_starting_surface": {"r²SCAN+rVV10": -2.29, "RPBE": -1.31, "rev-vdW-DF2": -1.96, "HSE06": -1.96}, "methods_on_its_sign": "they agree", "mean_from_2_to_3_in_the_cell": {"r²SCAN+rVV10": -2.15, "RPBE": -1.28, "rev-vdW-DF2": -1.86, "HSE06": -1.8}}, {"reaction": "O(surface) + Cl₂(g) → 2 Cl(surface) + 1/2 O₂(g)", "mean_from_the_starting_surface": {"r²SCAN+rVV10": -1.72, "RPBE": -0.76, "rev-vdW-DF2": -1.26, "HSE06": -1.3}, "methods_on_its_sign": "they agree"}], "taking_off_an_atom": {"about": "The energy to take one atom of the surface into the gas, alone or with ligands from within 5 Å. PET-MAD-S ranked up to 12 unlike atoms that have enough within that reach, mostly with only their own and the nearest others, and DFT relaxed what the easiest of those left behind. That had no further search, so each value is an upper bound on its reaction's energy in this cell. A lone atom was taken from a modified site. Bonds and moves are net changes, since a like atom can drop into the hole. Only these products were tried.", "from_this_surface": [{"leaves_as": "SnCl₄(g)", "its_unpaired_electrons_in_r²SCAN+rVV10": 0, "energy_eV": {"r²SCAN+rVV10": 9.14, "RPBE": 4.58, "rev-vdW-DF2": 7.55, "HSE06": 7.35}, "methods_on_the_sign": "they agree", "bonds_cut": {"Sn–O": 5, "Sn–Cl": 6}, "its_ligands": "It had 1 of its 4 ligands, and took 3 from other atoms.", "atoms_tried": 1, "largest_move_of_the_rest_Å": 1.04}]}, "the_modified_layer": {"about": "All in r²SCAN+rVV10, as means over each group. For the surface's own atoms, two numbers are the values before and after the modification. Bonds are judged by distance. A back bond joins two of the starting surface's atoms, other than H and terminal groups, and counts as broken once it's 25% longer or another atom has gone into it. ICOHP (more negative for a stronger covalent bond, and not a bond energy) and the bond order ICOBI come from our DFT code's own, still provisional projection, and compare only between bonds of the same elements. Bader's charges are left out where their basins are in doubt. Löwdin's depend on the projection, and show only trends.", "added_atoms": [{"atoms": "3 Cl, bonded to 2 Sn", "height_over_those_Å": 1.85, "Bader_charge_e": -0.55, "Löwdin_charge_e": -0.17, "Cl–Sn": {"length_Å": 2.491, "ICOHP_eV": -3.8, "ICOBI": 0.49}}, {"atoms": "3 Cl, bonded to 1 Sn", "height_over_those_Å": 2.35, "Bader_charge_e": -0.58, "Löwdin_charge_e": -0.34, "Cl–Sn": {"length_Å": 2.353, "ICOHP_eV": -5.55, "ICOBI": 0.74}}], "lowest_and_highest_added_atom_over_the_starting_top_Å": [0.56, 1.0], "mean_distance_to_the_nearest_like_added_atom_Å": {"Cl": 3.53}, "the_surface's_atoms": [{"atoms": "9 Sn, bonded to 1 Cl of the added atoms", "rise_Å": -0.01, "Bader_charge_e": [2.55, 2.53], "change_of_Löwdin_charge_e": -0.09, "back_bonds_an_atom": {"before": 5.7, "kept": 5.0, "lost_in_the_exchange": 0.7}, "kept_back_bonds": {"to": "O", "length_Å": [2.081, 2.068], "ICOHP_eV": [-4.54, -4.6], "ICOBI": [0.497, 0.491]}}], "broken_back_bonds_in_the_cell": 0}, "levels_eV": {"about": "The edges are the highest filled and lowest empty levels on the mesh, from the vacuum over the top face. The whole slab's are often states of its untreated back, so the upper half's take only levels with a third or more of their weight above about the starting slab's middle, and can jump by 1 eV or more as a level crosses that share. They are a thin slab's, which may be surface states, and aren't the bulk's ionisation energy or electron affinity.", "edges": {"r²SCAN+rVV10": {"before": {"whole_slab": [-7.85, -6.41], "upper_half": [-7.85, -6.41]}, "after": {"whole_slab": [-8.1, -6.68], "upper_half": [-8.1, -6.03]}}, "HSE06": {"before": {"whole_slab": [-8.66, -6.23], "upper_half": [-8.66, -6.23]}, "after": {"whole_slab": [-8.79, -6.48], "upper_half": [-8.79, -5.79]}}}, "rise_of_the_vacuum_level_over_the_held_atoms'_potential": {"r²SCAN+rVV10": 0.36, "RPBE": 0.44, "rev-vdW-DF2": 0.34, "HSE06": 0.34}}, "other_structures": {"others_that_r²SCAN+rVV10_relaxed_to_within_0.01_to_0.2_eV_a_cell": 1}, "structure": {"about": "Relaxed in r²SCAN+rVV10, in Cartesian Å, and without its 102 deepest atoms.", "cell": [[11.709, 0.0, 0.0], [4.018, 10.997, 0.0], [0.0, 0.0, 32.0]], "added": ["Cl 7.11 0.98 15.89", "Cl 12.35 4.65 15.89", "Cl 5.88 8.32 15.89", "Cl 7.89 5.45 15.44", "Cl 13.14 9.12 15.44", "Cl 2.65 1.79 15.44"], "others": ["O 4.04 10.97 14.81", "O 5.26 3.64 14.81", "O 10.50 7.30 14.81", "Sn 3.98 2.79 13.59", "Sn 9.23 6.45 13.59", "Sn 14.47 10.12 13.59", "Sn 1.26 0.88 13.59", "Sn 6.50 4.54 13.59", "Sn 11.74 8.21 13.59", "Sn 12.39 4.61 13.53", "Sn 5.92 8.27 13.53", "Sn 7.14 0.94 13.53", "O 2.77 4.46 13.49", "O 8.01 8.13 13.49", "O 9.23 0.80 13.49", "O 10.58 9.93 13.49", "O 11.81 2.60 13.49", "O 5.34 6.26 13.49", "O 13.03 6.59 13.45", "O 6.56 10.26 13.45", "O 7.79 2.93 13.45", "O 10.30 4.68 13.45", "O 5.06 1.02 13.45", "O 3.83 8.35 13.45", "Sn 9.80 2.73 13.28", "Sn 3.33 6.40 13.28", "Sn 8.57 10.06 13.28", "O 2.59 1.87 12.34", "O 7.83 5.54 12.34", "O 13.08 9.20 12.34", "O 4.02 10.99 12.19", "O 10.49 7.33 12.19", "O 5.24 3.66 12.19", "O 5.93 8.25 11.41", "O 12.40 4.59 11.41", "O 7.16 0.92 11.41", "O 9.80 2.73 11.30", "O 3.33 6.39 11.30", "O 8.57 10.06 11.30"]}, "beyond_DFT": {"method": "The RPA is exact exchange and the random-phase approximation's correlation on PBEsol's orbitals, in our DFT code, as single points without spin on the r²SCAN+rVV10 structures, and rSE adds renormalised single excitations. The slabs have one shifted k-point, or 2×2 where that needed a large correction, and 10 Å or more of vacuum, and the response a cutoff of 200 eV, with our DFT code's own corrections for the mesh and that cutoff. A 2×2 mesh moved three such energies by at most 2%, and six with large corrections by 1 to 22% (about 0.02 eV at most). 400 eV moved three on Si(100) by about 1%. These values haven't been checked against measurements.", "k_mesh": "1×1", "reaction": "O(surface) + 2 HCl(g) → 2 Cl(surface) + H₂O(g)", "mean_from_the_starting_surface_eV": {"RPA": -2.03, "RPA+rSE": -1.85}}, "run_times": ["r²SCAN+rVV10 relaxation of the starting surface in our DFT code, with other functionals' single points (144 atoms): 1,096 s on 16 vCPUs (AMD EPYC).", "r²SCAN+rVV10 relaxations of a gas in our DFT code, with other functionals' single points, 5 runs (2 to 5 atoms): 63 to 800 s each on 8 vCPUs (AMD EPYC).", "relaxations with the treatment undone, on the learned potential PET-MAD-S (1.6): 109 s on 16 vCPUs (Intel Xeon).", "HSE06 single points in our DFT code, from r²SCAN+rVV10's states, 2 runs (144 to 147 atoms): 2,772 to 3,933 s each on 32 vCPUs (AMD EPYC 9755).", "basin hopping on the learned potentials PET-MAD-XS and PET-MAD-S (1.6), 2 runs (147 atoms): 2,668 to 2,907 s each on 16 vCPUs (Intel Xeon).", "r²SCAN+rVV10 relaxations of a coverage's candidates in our DFT code, with other functionals' single points (147 atoms): 5,826 s on 16 vCPUs (Intel Xeon).", "relaxations with a learned potential, and not DFT, 3 runs (147 atoms): 1 to 2 s each on one shared H100.", "r²SCAN+rVV10 relaxations of the surfaces that products leave behind, in our DFT code, with other functionals' single points (142 atoms): 842 s on 16 vCPUs (AMD EPYC).", "the RPA on PBEsol's orbitals, in our DFT code, 4 runs (2 to 147 atoms): 12 to 80 s each on one H100."]}